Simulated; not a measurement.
{"formula": "ZnVO3", "space_group": "Pnma", "property": "band gap and magnetic moments under pressure", "method": {"name": "r²SCAN+U (U = 1 eV on V), from cells of slightly less and more volume with the shape and atoms relaxed, at 0 K", "program": "dft", "known_error": "In our tests of r²SCAN on nine mostly stiff crystals without moments, the gap's dE/d ln V was on average 1.0 eV from the measured one and its dE/dP 7 meV per GPa, though a soft crystal's error per GPa can be many times that, and those tests say nothing of a magnet's slopes."}, "notes": ["The remaining notes are on the crystal's structure and ground state.", "r²SCAN+U can choose the wrong magnetic order, or give one to a crystal that really has none.", "A U can give moments to a compound with one d electron that really has none, as it does the metal SrVO₃, and VO₂, whose ions really pair."], "caution": "The crystal's structure or ground state is in some doubt; see the notes after the results.", "values": {"gap_slope_with_pressure_meV_per_GPa": -15.7, "gap_slope_with_log_volume_eV": 3.3, "least_direct_gap_slope_with_log_volume_eV": 3.12, "log_moment_slope_with_log_volume": 0.68, "hydrostatic_bulk_modulus_GPa": 210}, "structure": {"cell": {"a": 5.065, "b": 7.505, "c": 5.073}, "sites": [["Zn", "4c", 0.0327, 0.25, 0.4917], ["V", "4a", 0, 0, 0], ["O", "4c", 0.4281, 0.25, 0.3886], ["O", "8d", 0.1912, 0.5612, 0.3317]], "relaxed_in": "r²SCAN+U (U = 1 eV on V)", "starting_structure": "a calculated one from the Alexandria database"}, "ground_state": {"method": "r²SCAN+U", "program": "dft", "energy_above_hull_meV_per_atom": 73, "band_gap_eV": 0.64, "magnetic_order": "antiferromagnetic"}, "notes_on_the_results": {"notes": ["With 2% less and more volume (steps of 0.02 in ln V), and the shape and atoms relaxed, in the same magnetic order, the pressure changes by +4.39 and −3.99 GPa, which is a bulk modulus of 210 GPa. Each 1% of volume changes a by 0.22%, b by 0.41% and c by 0.37%.", "The r²SCAN+U gap changes by −65 meV when squeezed and by +67 meV when stretched, so dE/d ln V is 3.30 eV and dE/dP is −15.7 meV per GPa.", "The least direct gap changes by −61 meV when squeezed and by +63 meV when stretched, so its dE/d ln V is 3.12 eV and its dE/dP is −14.9 meV per GPa.", "The integral of the spin density's size, which is 0.24 μB per atom, changes by −1.32% when squeezed and by +1.39% when stretched, so d ln m/d ln V is 0.68.", "The remaining notes are on the crystal's structure and ground state.", "Another structure of this formula, one built by analogy with a form of MgVO₃, in space group Cmcm, lies 68 meV per atom below the crystal."]}, "run_times": {"this_property": ["r²SCAN+U relaxation in a fixed cell, 6 runs (20 atoms, 192 k-points, spin-polarised): from 38 s (3 steps) to 1.8 min (5 steps) on 16 vCPUs, summing to 5.8 min.", "r²SCAN+U single point with band energies, 3 runs (20 atoms, 192 k-points, bands at 55 k-points, spin-polarised): 31 to 38 s each on 16 vCPUs (Intel Xeon), summing to 1.8 min.", "Together these used 2.0 vCPU-hours."]}}